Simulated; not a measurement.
{"formula": "Y2RhSb", "space_group": "Amm2", "property": "electric field gradients and quadrupole couplings", "method": {"name": "r²SCAN", "program": "dft", "known_error": "In our tests on 74 crystals, 83 quadrupole couplings of various elements lay typically 10% from the measured ones, and within 25% four times in five, though small ones can be far off."}, "notes": ["The gradients are for atoms at rest. Vzz is the tensor's principal value of largest size. A coupling is the size of eQVzz/h, for the isotope's tabulated quadrupole moment Q (Stone, IAEA, INDC(NDS)-0833, 2021). A site's number counts its element's sites in the structure's order.", "Spin–orbit coupling is left out, which can move the gradients at and beside Sb. In our tests it moved some heavy elements' by next to nothing, and Bi's in Bi₂Se₃ by over half."], "caution": "Some of these results are doubtful; see the notes after them.", "values": {"sites": {"Y1": {"Vzz_1e21_V_per_m2": -3.0, "asymmetry": 0.03}, "Y2": {"Vzz_1e21_V_per_m2": 2.89, "asymmetry": 0.3}, "Rh": {"Vzz_1e21_V_per_m2": 7.57, "asymmetry": 0.09}, "Sb": {"Vzz_1e21_V_per_m2": -7.98, "asymmetry": 0.02, "Vzz_axis": "along b", "isotope": "121Sb", "quadrupole_coupling_size_MHz": 105, "highest_NQR_line_MHz": 31.4}}}, "structure": {"cell": {"a": 4.328, "b": 4.045, "c": 11.11}, "sites": [["Y", "2a", 0, 0, 0], ["Y", "2b", 0.5, 0, 0.2903], ["Rh", "2a", 0, 0, 0.7438], ["Sb", "2b", 0.5, 0, 0.575]], "relaxed_in": "r²SCAN", "starting_structure": "a calculated one from the Alexandria database"}, "ground_state": {"method": "r²SCAN", "program": "dft", "energy_above_hull_meV_per_atom": 108, "magnetic_order": "none"}, "notes_on_the_results": {"notes": ["By Löwdin's projections, Sb's p orbital along the axis of Vzz holds 1.33 electrons, and the two across it 1.29 each on average. These counts move charge from anions to cations, so they compare only between sites with like neighbours, and to about 0.03 electron. In our tests an imbalance of under 0.2 electron followed the gradient poorly.", "At Y1, Y2 and Rh, a coarser mesh of k-points may change the gradient by up to a quarter, or by 0.04 × 10²¹ V/m² where it is small."]}, "run_times": {"this_property": ["r²SCAN single point with electric field gradients, 2 runs (4 atoms): 25 s (4,200 k-points) and 56 s (10,200 k-points) on 16 vCPUs (Intel Xeon).", "r²SCAN single point (4 atoms, 2,112 k-points): 58 s on 4 vCPUs (Intel Xeon).", "Together these used 25 vCPU-minutes."]}}